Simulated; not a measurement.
{"material": "amorphous Ga₀.₇Ti₀.₃O₁.₆₅ on Ge", "family": "amorphous insulators on silicon, germanium and other cubic channels", "design": {"channel": "Ge", "host": "Ga", "guest": "Ti", "share": 0.3, "nitrogen": 0}, "what": "one periodic stack of amorphous Ga₀.₇Ti₀.₃O₁.₆₅ and Ge(001), with two interfaces", "formula": "Ga38Ti16Ge88O105", "method": "A stack is periodic, with two abrupt interfaces on Ge(001), and has no native oxide, interlayer, hydrogen or fixed charge. The insulator has just enough extra anions to take the electrons of the faces' cut bonds. The insulator was melted and quenched between the faces by the learned potential PET-MAD, with every mass set to 25 u, under restraints that keep the channel whole, its back bonds free of anions, the anions apart and the film unpolarised. Then r²SCAN relaxed it for up to about eight steps at one k-point, with the channel's inner planes held, and lined up the two sides by the potentials at their atoms. The insulator's edges are medians over 6 cells of the glass alone, which PET-MAD quenched and r²SCAN relaxed. They are from PBE0 with 1/ε∞ of exact exchange, in one snapshot of PET-MAD's zero-point and 300 K vibrations. The channel's edges are HSE06's at r²SCAN's lattice, with the valence edge raised as spin–orbit coupling raises r²SCAN's. The code is our DFT code, but for the channel's lattice and spin–orbit shift and the glass's ε∞, which are VASP's.", "check_against_measurements": {"summary": "This method failed its check, against internal photoemission from one group on 12 channels and photoemission from seven groups on silicon. Between channels, a change in the insulator's conduction edge over the channel's valence edge was 0.68 eV off (root mean square), where 0.5 was allowed and predicting no change gives 0.70. A change of insulator was 0.69 eV off for electrons, against 0.64, and 0.87 for holes, against 0.92. Without silica, both were about twice as far off as predicting no change. Against internal photoemission, the conduction edges of insulators other than silica lay 0.5 eV too low on silicon, on average, and 0.5 eV too high on germanium. Barriers for holes were 0.7 eV too high on average, and Al₂O₃'s and HfO₂'s on silicon 0.9 to 2.3 eV too high. Nine of the alloy channels weren't compared, SiGe among them. The channel's gap, which the barrier for electrons subtracts, is unchecked, as are the density, the permittivity and the bonds.", "properties": {}}, "caveats": ["The potential feels no long-range field, and it sets where the ions near the interface end up, and so the interface's dipole. Melting eight pairs again in r²SCAN moved their mean barriers by up to 0.7 eV, and the standard errors leave that out.", "A stack has a gap if r²SCAN gives it over 0.3 eV at its one k-point. The others are averaged in, and the mean is unsound if they are the majority.", "By our own rule, a cell is partly crystallised if its cations' strongest Bragg peak is over half a perfect crystal's. Glassy ones have 0.15 to 0.4 of it, and some lie between.", "The hybrid's gaps of these glasses can miss those of real films by about 2 eV either way. Silica's is 9.9 eV against a measured 8.9 (Afanas'ev and Stesmans, 2000)."], "this_stack": {"electron_barrier_ev": 1.543, "hole_barrier_ev": 3.064, "r2scan_gap_at_one_k_point_ev": 0.894}, "mean_of_all_stacks": {"electron_barrier_ev": 1.002, "hole_barrier_ev": 3.605, "percent_with_a_gap": 100.0}, "partly_crystallised": false, "strongest_bragg_peak_of_the_cations": 0.255, "mean_atom_of_the_channel_faces": {"bonds_to_insulator_anions": 2.0, "bonds_to_insulator_cations": 0.0, "bonds_along_the_face": 0.0, "share_with_under_four_bonds": 0.0}, "largest_force_left_ev_angstrom": 0.128, "quench_ps": 14.7, "structure_from_learned_potential": {"lattice_angstrom": [[11.361, 0.0, 0.0], [0.0, 11.361, 0.0], [0.0, 0.0, 32.804]], "sites_fractional": [["Ge", 0.0185, 0.0227, 0.4338], ["Ge", 0.2289, 0.2342, 0.4393], ["Ge", 0.0242, 0.5157, 0.4355], ["Ge", 0.2297, 0.7354, 0.4285], ["Ge", 0.5573, 0.0222, 0.443], ["Ge", 0.7601, 0.2518, 0.4235], ["Ge", 0.5129, 0.522, 0.4294], ["Ge", 0.7295, 0.7301, 0.4312], ["Ge", 0.1275, 0.3717, 0.3918], ["Ge", 0.3863, 0.1229, 0.4001], ["Ge", 0.1239, 0.8819, 0.3897], ["Ge", 0.3731, 0.6294, 0.3872], ["Ge", 0.6227, 0.3779, 0.3878], ["Ge", 0.8829, 0.1204, 0.3858], ["Ge", 0.6315, 0.8813, 0.3898], ["Ge", 0.8794, 0.6213, 0.392], ["Ge", 0.0032, 0.2532, 0.3462], ["Ge", 0.2585, 0.0043, 0.3498], ["Ge", 0.9987, 0.7526, 0.3479], ["Ge", 0.2502, 0.4973, 0.347], ["Ge", 0.4953, 0.2474, 0.3488], ["Ge", 0.7536, 0.9989, 0.3451], ["Ge", 0.5019, 0.756, 0.3467], ["Ge", 0.7525, 0.5018, 0.3468], ["Ge", 0.125, 0.125, 0.303], ["Ge", 0.375, 0.375, 0.303], ["Ge", 0.125, 0.625, 0.303], ["Ge", 0.375, 0.875, 0.303], ["Ge", 0.625, 0.125, 0.303], ["Ge", 0.875, 0.375, 0.303], ["Ge", 0.625, 0.625, 0.303], ["Ge", 0.875, 0.875, 0.303], ["Ge", 0.0, 0.0, 0.2597], ["Ge", 0.25, 0.25, 0.2597], ["Ge", 0.0, 0.5, 0.2597], ["Ge", 0.25, 0.75, 0.2597], ["Ge", 0.5, 0.0, 0.2597], ["Ge", 0.75, 0.25, 0.2597], ["Ge", 0.5, 0.5, 0.2597], ["Ge", 0.75, 0.75, 0.2597], ["Ge", 0.125, 0.375, 0.2165], ["Ge", 0.375, 0.125, 0.2165], ["Ge", 0.125, 0.875, 0.2165], ["Ge", 0.375, 0.625, 0.2165], ["Ge", 0.625, 0.375, 0.2165], ["Ge", 0.875, 0.125, 0.2165], ["Ge", 0.625, 0.875, 0.2165], ["Ge", 0.875, 0.625, 0.2165], ["Ge", 0.0, 0.25, 0.1732], ["Ge", 0.25, 0.0, 0.1732], ["Ge", 0.0, 0.75, 0.1732], ["Ge", 0.25, 0.5, 0.1732], ["Ge", 0.5, 0.25, 0.1732], ["Ge", 0.75, 0.0, 0.1732], ["Ge", 0.5, 0.75, 0.1732], ["Ge", 0.75, 0.5, 0.1732], ["Ge", 0.125, 0.125, 0.1299], ["Ge", 0.375, 0.375, 0.1299], ["Ge", 0.125, 0.625, 0.1299], ["Ge", 0.375, 0.875, 0.1299], ["Ge", 0.625, 0.125, 0.1299], ["Ge", 0.875, 0.375, 0.1299], ["Ge", 0.625, 0.625, 0.1299], ["Ge", 0.875, 0.875, 0.1299], ["Ge", 0.9946, 0.0067, 0.0855], ["Ge", 0.2485, 0.2539, 0.0828], ["Ge", 0.004, 0.495, 0.0873], ["Ge", 0.2511, 0.7517, 0.0897], ["Ge", 0.4977, 0.0048, 0.0837], ["Ge", 0.7459, 0.2537, 0.0861], ["Ge", 0.4966, 0.5032, 0.0851], ["Ge", 0.7449, 0.755, 0.0849], ["Ge", 0.1213, 0.3782, 0.0376], ["Ge", 0.375, 0.134, 0.038], ["Ge", 0.133, 0.8819, 0.0494], ["Ge", 0.3701, 0.6339, 0.0442], ["Ge", 0.6214, 0.3793, 0.0422], ["Ge", 0.8699, 0.1343, 0.0409], ["Ge", 0.6248, 0.8837, 0.038], ["Ge", 0.8761, 0.6218, 0.0487], ["Ge", 0.9699, 0.2764, 0.9943], ["Ge", 0.2592, 0.985, 0.0009], ["Ge", 0.0168, 0.7413, 0.0131], ["Ge", 0.2195, 0.543, 0.9995], ["Ge", 0.5135, 0.2517, 0.9935], ["Ge", 0.7238, 0.0392, 0.9951], ["Ge", 0.4702, 0.7762, 0.9986], ["Ge", 0.7681, 0.4906, 0.0038], ["O", 0.8493, 0.4274, 0.7403], ["O", 0.5279, 0.5173, 0.622], ["O", 0.2329, 0.8165, 0.5602], ["Ga", 0.946, 0.1384, 0.5518], ["O", 0.1215, 0.1264, 0.4549], ["O", 0.8657, 0.4846, 0.8986], ["O", 0.7257, 0.8715, 0.5485], ["Ga", 0.8625, 0.381, 0.5035], ["O", 0.0323, 0.5459, 0.7472], ["Ti", 0.0225, 0.5194, 0.8799], ["O", 0.1295, 0.6277, 0.4457], ["O", 0.6926, 0.3821, 0.5012], ["O", 0.9216, 0.1082, 0.8394], ["Ti", 0.0831, 0.9285, 0.7573], ["Ti", 0.3018, 0.3856, 0.9085], ["Ga", 0.4874, 0.7618, 0.8029], ["O", 0.7674, 0.9819, 0.7254], ["O", 0.2907, 0.5363, 0.9508], ["Ga", 0.5092, 0.4794, 0.6766], ["O", 0.9387, 0.9577, 0.4738], ["O", 0.1632, 0.1217, 0.876], ["Ga", 0.721, 0.8072, 0.8616], ["O", 0.118, 0.4415, 0.6856], ["Ga", 0.6105, 0.9782, 0.742], ["Ti", 0.9713, 0.982, 0.6228], ["Ti", 0.3141, 0.7295, 0.5249], ["O", 0.9316, 0.8372, 0.9846], ["Ti", 0.267, 0.8696, 0.8425], ["Ga", 0.5578, 0.537, 0.8582], ["O", 0.8178, 0.9053, 0.6365], ["O", 0.9647, 0.7399, 0.5215], ["O", 0.8651, 0.3865, 0.981], ["O", 0.8584, 0.7865, 0.8302], ["O", 0.1102, 0.647, 0.9836], ["Ga", 0.9814, 0.2567, 0.6408], ["O", 0.8685, 0.3384, 0.4479], ["O", 0.9634, 0.0411, 0.6737], ["Ti", 0.6957, 0.3305, 0.7352], ["Ti", 0.8595, 0.1277, 0.7081], ["Ga", 0.4853, 0.8968, 0.6478], ["O", 0.624, 0.4005, 0.7757], ["O", 0.159, 0.4404, 0.888], ["Ga", 0.4421, 0.3743, 0.6047], ["Ti", 0.9594, 0.4473, 0.7823], ["O", 0.2852, 0.1811, 0.7888], ["O", 0.9639, 0.8376, 0.7186], ["O", 0.9584, 0.6182, 0.6761], ["O", 0.8374, 0.2199, 0.5217], ["Ga", 0.4884, 0.113, 0.5816], ["Ga", 0.274, 0.827, 0.6867], ["O", 0.4867, 0.4173, 0.551], ["O", 0.7759, 0.0041, 0.9463], ["O", 0.7545, 0.2281, 0.8988], ["Ga", 0.624, 0.6327, 0.5995], ["O", 0.9945, 0.5592, 0.8252], ["Ti", 0.3402, 0.4169, 0.5211], ["O", 0.0467, 0.3064, 0.7801], ["O", 0.9955, 0.4885, 0.4886], ["O", 0.1682, 0.7047, 0.6833], ["Ga", 0.5719, 0.163, 0.6733], ["O", 0.8679, 0.3531, 0.8232], ["O", 0.7334, 0.1824, 0.6806], ["Ga", 0.9932, 0.5897, 0.5362], ["Ti", 0.3671, 0.6556, 0.9187], ["O", 0.3652, 0.4058, 0.7572], ["O", 0.5525, 0.9363, 0.4856], ["O", 0.3208, 0.9137, 0.6404], ["Ga", 0.914, 0.2048, 0.7962], ["O", 0.5701, 0.0479, 0.7902], ["Ti", 0.0032, 0.7356, 0.8335], ["Ga", 0.6117, 0.799, 0.5152], ["Ga", 0.0419, 0.6945, 0.7242], ["O", 0.2741, 0.3181, 0.4821], ["O", 0.0156, 0.0894, 0.7543], ["O", 0.1224, 0.05, 0.6011], ["O", 0.4206, 0.5334, 0.8878], ["O", 0.6267, 0.3948, 0.8701], ["O", 0.4617, 0.7634, 0.5326], ["O", 0.3105, 0.768, 0.8858], ["O", 0.2062, 0.922, 0.7253], ["O", 0.2487, 0.2824, 0.9446], ["O", 0.0687, 0.7684, 0.7806], ["Ga", 0.7882, 0.365, 0.8704], ["O", 0.0553, 0.8453, 0.6248], ["Ga", 0.5857, 0.2605, 0.9022], ["O", 0.5078, 0.2268, 0.6239], ["O", 0.9103, 0.4063, 0.6405], ["O", 0.8799, 0.4747, 0.5505], ["O", 0.9306, 0.976, 0.5569], ["O", 0.304, 0.3279, 0.5713], ["O", 0.6175, 0.1433, 0.9772], ["Ga", 0.2399, 0.9422, 0.5933], ["O", 0.7755, 0.6337, 0.6139], ["O", 0.5774, 0.7806, 0.6177], ["O", 0.4333, 0.7867, 0.6873], ["Ga", 0.6748, 0.2185, 0.5119], ["O", 0.0036, 0.2211, 0.9462], ["O", 0.4658, 0.48, 0.4792], ["O", 0.3496, 0.2924, 0.8679], ["O", 0.7966, 0.7727, 0.9123], ["O", 0.3297, 0.7907, 0.8017], ["O", 0.6426, 0.3998, 0.6897], ["O", 0.7518, 0.7893, 0.4803], ["O", 0.7044, 0.5682, 0.9635], ["O", 0.5356, 0.1411, 0.8717], ["O", 0.2897, 0.7892, 0.4733], ["Ga", 0.6931, 0.8883, 0.6025], ["O", 0.712, 0.738, 0.6938], ["O", 0.5078, 0.5996, 0.8086], ["Ti", 0.8797, 0.8693, 0.517], ["Ga", 0.0599, 0.6911, 0.638], ["Ga", 0.2303, 0.3364, 0.6737], ["Ga", 0.0522, 0.0144, 0.8546], ["Ga", 0.3857, 0.2508, 0.7488], ["O", 0.9538, 0.9912, 0.901], ["O", 0.1506, 0.9852, 0.8061], ["Ga", 0.5669, 0.728, 0.7125], ["O", 0.6774, 0.6369, 0.8702], ["O", 0.6663, 0.1529, 0.4572], ["O", 0.5481, 0.165, 0.535], ["O", 0.0877, 0.2135, 0.5434], ["O", 0.5302, 0.222, 0.7251], ["Ti", 0.5532, 0.0109, 0.8425], ["O", 0.101, 0.8506, 0.8578], ["Ga", 0.8178, 0.0802, 0.8881], ["O", 0.2779, 0.5609, 0.5271], ["O", 0.1786, 0.0263, 0.9587], ["O", 0.4873, 0.7077, 0.95], ["O", 0.1455, 0.267, 0.63], ["Ga", 0.5916, 0.4977, 0.5178], ["O", 0.5657, 0.8221, 0.7583], ["O", 0.494, 0.3167, 0.9442], ["O", 0.3288, 0.0808, 0.5751], ["O", 0.5396, 0.0058, 0.69], ["O", 0.3698, 0.0003, 0.8474], ["Ga", 0.8882, 0.8854, 0.936], ["O", 0.6399, 0.6319, 0.5414], ["O", 0.7984, 0.2012, 0.7574], ["Ga", 0.1459, 0.1927, 0.7562], ["O", 0.0269, 0.6663, 0.8906], ["Ga", 0.1473, 0.1614, 0.9315], ["O", 0.9602, 0.2646, 0.6963], ["Ga", 0.8182, 0.8544, 0.6932], ["Ga", 0.4916, 0.4906, 0.7675], ["Ti", 0.1982, 0.1953, 0.5809], ["O", 0.6199, 0.6254, 0.4482], ["Ga", 0.3003, 0.1528, 0.8449], ["O", 0.3604, 0.8779, 0.9818], ["Ga", 0.8795, 0.5229, 0.605], ["O", 0.5617, 0.8352, 0.845], ["O", 0.3728, 0.398, 0.6579], ["Ti", 0.9665, 0.4565, 0.6941], ["O", 0.5679, 0.9985, 0.61], ["O", 0.5029, 0.5809, 0.7199], ["Ga", 0.7687, 0.6125, 0.9161], ["O", 0.711, 0.978, 0.864], ["O", 0.9127, 0.1531, 0.6065], ["O", 0.0327, 0.5945, 0.5928], ["O", 0.2502, 0.2237, 0.7136]]}, "structure_after_r2scan": {"lattice_angstrom": [[11.361, 0.0, 0.0], [0.0, 11.361, 0.0], [0.0, 0.0, 32.804]], "sites_fractional": [["Ge", 0.0147, 0.0192, 0.4333], ["Ge", 0.2249, 0.2286, 0.4382], ["Ge", 0.0225, 0.514, 0.4341], ["Ge", 0.2258, 0.733, 0.4282], ["Ge", 0.5525, 0.0162, 0.4413], ["Ge", 0.7539, 0.247, 0.4225], ["Ge", 0.5094, 0.5202, 0.4285], ["Ge", 0.7259, 0.7266, 0.4295], ["Ge", 0.1252, 0.3683, 0.3918], ["Ge", 0.3838, 0.1207, 0.4002], ["Ge", 0.1215, 0.8795, 0.3896], ["Ge", 0.3699, 0.6284, 0.3873], ["Ge", 0.6193, 0.3763, 0.3876], ["Ge", 0.8798, 0.1183, 0.3857], ["Ge", 0.6299, 0.8792, 0.3886], ["Ge", 0.8772, 0.6189, 0.3919], ["Ge", 0.0012, 0.2514, 0.3456], ["Ge", 0.2566, 0.0027, 0.3493], ["Ge", 0.9969, 0.7505, 0.3472], ["Ge", 0.248, 0.4953, 0.3465], ["Ge", 0.4934, 0.2451, 0.3481], ["Ge", 0.7525, 0.9974, 0.3441], ["Ge", 0.4997, 0.7536, 0.346], ["Ge", 0.7507, 0.5, 0.3464], ["Ge", 0.125, 0.125, 0.303], ["Ge", 0.375, 0.375, 0.303], ["Ge", 0.125, 0.625, 0.303], ["Ge", 0.375, 0.875, 0.303], ["Ge", 0.625, 0.125, 0.303], ["Ge", 0.875, 0.375, 0.303], ["Ge", 0.625, 0.625, 0.303], ["Ge", 0.875, 0.875, 0.303], ["Ge", 0.0, 0.0, 0.2597], ["Ge", 0.25, 0.25, 0.2597], ["Ge", 0.0, 0.5, 0.2597], ["Ge", 0.25, 0.75, 0.2597], ["Ge", 0.5, 0.0, 0.2597], ["Ge", 0.75, 0.25, 0.2597], ["Ge", 0.5, 0.5, 0.2597], ["Ge", 0.75, 0.75, 0.2597], ["Ge", 0.125, 0.375, 0.2165], ["Ge", 0.375, 0.125, 0.2165], ["Ge", 0.125, 0.875, 0.2165], ["Ge", 0.375, 0.625, 0.2165], ["Ge", 0.625, 0.375, 0.2165], ["Ge", 0.875, 0.125, 0.2165], ["Ge", 0.625, 0.875, 0.2165], ["Ge", 0.875, 0.625, 0.2165], ["Ge", 0.0, 0.25, 0.1732], ["Ge", 0.25, 0.0, 0.1732], ["Ge", 0.0, 0.75, 0.1732], ["Ge", 0.25, 0.5, 0.1732], ["Ge", 0.5, 0.25, 0.1732], ["Ge", 0.75, 0.0, 0.1732], ["Ge", 0.5, 0.75, 0.1732], ["Ge", 0.75, 0.5, 0.1732], ["Ge", 0.125, 0.125, 0.1299], ["Ge", 0.375, 0.375, 0.1299], ["Ge", 0.125, 0.625, 0.1299], ["Ge", 0.375, 0.875, 0.1299], ["Ge", 0.625, 0.125, 0.1299], ["Ge", 0.875, 0.375, 0.1299], ["Ge", 0.625, 0.625, 0.1299], ["Ge", 0.875, 0.875, 0.1299], ["Ge", 0.9965, 0.0042, 0.0863], ["Ge", 0.2496, 0.2524, 0.0836], ["Ge", 0.0042, 0.4942, 0.0874], ["Ge", 0.2523, 0.7504, 0.0898], ["Ge", 0.4993, 0.0027, 0.084], ["Ge", 0.7481, 0.2504, 0.0861], ["Ge", 0.4984, 0.5005, 0.0858], ["Ge", 0.7463, 0.753, 0.0856], ["Ge", 0.1225, 0.3753, 0.0379], ["Ge", 0.3757, 0.1314, 0.0387], ["Ge", 0.1336, 0.8801, 0.0494], ["Ge", 0.3709, 0.6293, 0.0446], ["Ge", 0.6233, 0.3766, 0.0425], ["Ge", 0.8721, 0.1285, 0.0408], ["Ge", 0.626, 0.8788, 0.0383], ["Ge", 0.8762, 0.6209, 0.0484], ["Ge", 0.9728, 0.2703, 0.9956], ["Ge", 0.2619, 0.9819, 0.0017], ["Ge", 0.0187, 0.739, 0.0133], ["Ge", 0.2201, 0.5398, 0.0005], ["Ge", 0.5175, 0.2454, 0.9947], ["Ge", 0.726, 0.0315, 0.9959], ["Ge", 0.47, 0.7717, 0.0004], ["Ge", 0.7713, 0.4848, 0.0043], ["O", 0.8459, 0.4151, 0.739], ["O", 0.5226, 0.5079, 0.6212], ["O", 0.2335, 0.8051, 0.5616], ["Ga", 0.939, 0.1296, 0.5508], ["O", 0.1175, 0.1225, 0.4544], ["O", 0.865, 0.4715, 0.897], ["O", 0.7188, 0.8649, 0.5471], ["Ga", 0.8573, 0.3737, 0.5023], ["O", 0.0259, 0.5349, 0.7462], ["Ti", 0.0217, 0.5036, 0.878], ["O", 0.1272, 0.6242, 0.4459], ["O", 0.6868, 0.3744, 0.5003], ["O", 0.918, 0.0964, 0.8383], ["Ti", 0.0785, 0.916, 0.7571], ["Ti", 0.3014, 0.3749, 0.9076], ["Ga", 0.4834, 0.7489, 0.8027], ["O", 0.7613, 0.9695, 0.7239], ["O", 0.2877, 0.528, 0.951], ["Ga", 0.506, 0.4675, 0.6754], ["O", 0.9345, 0.9557, 0.474], ["O", 0.1602, 0.1105, 0.8759], ["Ga", 0.7204, 0.7934, 0.8614], ["O", 0.1129, 0.4275, 0.6863], ["Ga", 0.6045, 0.9646, 0.7411], ["Ti", 0.9648, 0.9717, 0.6211], ["Ti", 0.309, 0.7213, 0.5239], ["O", 0.9359, 0.8372, 0.9847], ["Ti", 0.2655, 0.8556, 0.8443], ["Ga", 0.556, 0.5246, 0.858], ["O", 0.8121, 0.8933, 0.6353], ["O", 0.9593, 0.7348, 0.5211], ["O", 0.8692, 0.381, 0.9823], ["O", 0.8595, 0.772, 0.8306], ["O", 0.1116, 0.6434, 0.9844], ["Ga", 0.9777, 0.2471, 0.6393], ["O", 0.864, 0.3289, 0.4477], ["O", 0.9562, 0.0286, 0.6726], ["Ti", 0.6911, 0.3182, 0.7338], ["Ti", 0.8513, 0.1146, 0.706], ["Ga", 0.4791, 0.8854, 0.6467], ["O", 0.6213, 0.388, 0.7748], ["O", 0.1588, 0.4242, 0.8862], ["Ga", 0.4364, 0.3658, 0.6035], ["Ti", 0.9564, 0.4337, 0.7813], ["O", 0.2808, 0.1671, 0.7884], ["O", 0.9574, 0.8244, 0.7184], ["O", 0.9541, 0.6066, 0.6748], ["O", 0.8307, 0.213, 0.5216], ["Ga", 0.4832, 0.1041, 0.5807], ["Ga", 0.2687, 0.8169, 0.6858], ["O", 0.4808, 0.409, 0.5499], ["O", 0.771, 0.9925, 0.9464], ["O", 0.7529, 0.2161, 0.8982], ["Ga", 0.6191, 0.6232, 0.5982], ["O", 0.9938, 0.5461, 0.8237], ["Ti", 0.3346, 0.4109, 0.5198], ["O", 0.0437, 0.2936, 0.779], ["O", 0.9887, 0.4847, 0.487], ["O", 0.162, 0.6956, 0.6823], ["Ga", 0.5635, 0.1501, 0.6721], ["O", 0.8636, 0.3399, 0.8215], ["O", 0.7246, 0.1698, 0.6793], ["Ga", 0.9861, 0.5831, 0.5344], ["Ti", 0.3699, 0.6441, 0.9202], ["O", 0.3617, 0.3921, 0.7603], ["O", 0.5452, 0.9293, 0.4839], ["O", 0.3146, 0.9076, 0.6406], ["Ga", 0.9106, 0.1902, 0.7941], ["O", 0.5678, 0.0344, 0.7897], ["Ti", 0.0043, 0.7219, 0.8329], ["Ga", 0.6065, 0.7934, 0.5127], ["Ga", 0.0373, 0.6826, 0.723], ["O", 0.2686, 0.311, 0.482], ["O", 0.0106, 0.0778, 0.7533], ["O", 0.1157, 0.0413, 0.6001], ["O", 0.4207, 0.5209, 0.8888], ["O", 0.6242, 0.3823, 0.8697], ["O", 0.4587, 0.7499, 0.5296], ["O", 0.3116, 0.7569, 0.8875], ["O", 0.2025, 0.9098, 0.7255], ["O", 0.2491, 0.2749, 0.9448], ["O", 0.0665, 0.7557, 0.78], ["Ga", 0.7854, 0.3521, 0.8691], ["O", 0.0516, 0.8363, 0.6237], ["Ga", 0.5833, 0.2482, 0.9021], ["O", 0.5008, 0.2173, 0.6231], ["O", 0.9086, 0.3969, 0.6388], ["O", 0.8744, 0.4667, 0.5493], ["O", 0.922, 0.9679, 0.5571], ["O", 0.298, 0.321, 0.5707], ["O", 0.6195, 0.1357, 0.9793], ["Ga", 0.2332, 0.9338, 0.5932], ["O", 0.7688, 0.6214, 0.6147], ["O", 0.572, 0.7714, 0.6164], ["O", 0.4265, 0.7721, 0.6854], ["Ga", 0.6687, 0.2112, 0.5105], ["O", 0.0053, 0.2131, 0.9475], ["O", 0.4613, 0.4754, 0.4782], ["O", 0.3514, 0.2767, 0.8683], ["O", 0.799, 0.7595, 0.9121], ["O", 0.3252, 0.7749, 0.8036], ["O", 0.6403, 0.3894, 0.6885], ["O", 0.7486, 0.785, 0.479], ["O", 0.7056, 0.5551, 0.9628], ["O", 0.5377, 0.1262, 0.8719], ["O", 0.2794, 0.7875, 0.4741], ["Ga", 0.687, 0.8799, 0.6011], ["O", 0.7052, 0.7272, 0.6937], ["O", 0.5061, 0.5872, 0.8084], ["Ti", 0.8736, 0.8629, 0.5155], ["Ga", 0.0539, 0.682, 0.6367], ["Ga", 0.2262, 0.3252, 0.6729], ["Ga", 0.0487, 0.003, 0.8544], ["Ga", 0.3811, 0.2393, 0.7486], ["O", 0.9507, 0.9812, 0.9006], ["O", 0.1429, 0.9735, 0.8055], ["Ga", 0.5592, 0.7153, 0.7113], ["O", 0.6752, 0.625, 0.8704], ["O", 0.6599, 0.1468, 0.456], ["O", 0.5435, 0.1568, 0.5345], ["O", 0.0809, 0.205, 0.5432], ["O", 0.5241, 0.2125, 0.7238], ["Ti", 0.5512, 0.997, 0.8421], ["O", 0.0999, 0.8383, 0.8583], ["Ga", 0.8144, 0.0682, 0.887], ["O", 0.2708, 0.5541, 0.5261], ["O", 0.184, 0.0194, 0.9584], ["O", 0.4865, 0.701, 0.9518], ["O", 0.142, 0.2557, 0.6295], ["Ga", 0.5861, 0.4905, 0.5168], ["O", 0.5566, 0.8094, 0.7573], ["O", 0.4957, 0.3057, 0.9446], ["O", 0.3234, 0.072, 0.5748], ["O", 0.5319, 0.9933, 0.6897], ["O", 0.3667, 0.9879, 0.8471], ["Ga", 0.8847, 0.8763, 0.936], ["O", 0.6375, 0.6225, 0.5409], ["O", 0.7934, 0.1888, 0.7558], ["Ga", 0.1426, 0.1791, 0.7555], ["O", 0.0315, 0.6496, 0.8894], ["Ga", 0.1478, 0.1536, 0.9315], ["O", 0.9518, 0.2523, 0.6944], ["Ga", 0.8133, 0.8416, 0.6918], ["Ga", 0.4888, 0.4785, 0.7671], ["Ti", 0.1942, 0.1873, 0.5796], ["O", 0.616, 0.6234, 0.4477], ["Ga", 0.2974, 0.1407, 0.8445], ["O", 0.3636, 0.8749, 0.9834], ["Ga", 0.8746, 0.514, 0.6037], ["O", 0.5595, 0.8215, 0.8447], ["O", 0.3682, 0.3877, 0.6574], ["Ti", 0.9605, 0.4447, 0.693], ["O", 0.5625, 0.9904, 0.6098], ["O", 0.4977, 0.5672, 0.7194], ["Ga", 0.7696, 0.5994, 0.9156], ["O", 0.7101, 0.9628, 0.8633], ["O", 0.9068, 0.1437, 0.6059], ["O", 0.0255, 0.5879, 0.5912], ["O", 0.2465, 0.2134, 0.7132]]}, "definitions": "The barrier for holes is the channel's valence edge less the insulator's, and that for electrons is the insulator's conduction edge less the channel's. By our own rule, the glass's valence edge passes over one filled level for every 20 anions, which in oxides usually puts it 0.2 to 0.7 eV under the highest, and with nitrogen can put it further. Its conduction edge passes over up to as many empty levels that are spread over fewer than ten atoms.", "run_times": ["r²SCAN and HSE06 on the channel's crystal in our DFT code (8 atoms): 44 s on 16 vCPUs (Intel Xeon).", "melt, quench and vibrations of the glass with PET-MAD, 6 runs (114 atoms): 1,312 to 3,942 s each on 4 vCPUs (AMD EPYC, Intel Xeon).", "r²SCAN relaxation of the glass in our DFT code, 6 runs (114 atoms): 257 to 960 s each on 16 vCPUs (AMD EPYC, Intel Xeon).", "levels of the glass in our DFT code, once with HSE06 and twice with dielectric-dependent PBE0, 6 runs (114 atoms): 387 to 901 s each on 16 vCPUs (AMD EPYC, Intel Xeon).", "melt and quench of the insulator on the channel with PET-MAD, 10 runs (247 atoms): 592 to 2,670 s each on 16 vCPUs (AMD EPYC, Intel Xeon).", "r²SCAN relaxation of the stack in our DFT code, 10 runs (247 atoms): 220 to 1,071 s each on 16 vCPUs (AMD EPYC, Intel Xeon)."]}